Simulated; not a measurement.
{"formula": "Ba2AsSe3Br", "space_group": "Pnma", "property": "point defect", "of": {"defect": "Sn on As's site"}, "method": {"name": "HSE06 supercell at one k-point, with the atoms held where r²SCAN+rVV10 left them after a search in PBEsol, and corrected for its size", "program": "VASP 6.6.1, with our DFT code for the band gap and the permittivities, and pydefect 0.10.1 for the correction", "known_error": "Twenty donors' levels were 0.13 eV from measured ones on average, but the eight deeper than 0.1 eV were 0.3 off and the worst 1.2; it binds localised holes less deeply than our study in r²SCAN, by up to 2 eV in the widest gaps."}, "notes": ["Charges from +1 to −1 were calculated, in a supercell of 56 atoms whose images lie 12.3 Å apart. There, at one mean-value k-point, away from Γ, VASP relaxed ten defect structures with PBEsol, and then, with r²SCAN+rVV10, the best at each charge that the defect held. A relaxation stops, often at its first step in the second functional, once it is predicted to gain under 4 meV more in the first or 8 meV in the second, and that gain is counted. One that runs out of steps may have up to 50 meV left. The size correction (after Kumagai and Oba) uses a static permittivity of 9 to 25 by axis.", "Only the nearest neighbours are listed, so longer bonds may be left out.", "The remaining notes are on the crystal's structure and ground state.", "The gap in r²SCAN+rVV10 is typically 20 to 30% too narrow, by our tests."], "caution": "Some of these results are doubtful; see the notes after them.", "values": {"host_band_gap_eV": 2.59, "stable_charges": [1, -1], "further_charges_may_be_stable": true, "transition_levels": [{"charges": "+1/-1", "above_valence_band_eV": 0.83, "below_conduction_band_eV": 1.76}]}, "structure": {"cell": {"a": 12.281, "b": 7.091, "c": 9.993}, "sites": [["Ba", "4c", 0.1291, 0.25, 0.1421], ["Ba", "4c", 0.1592, 0.25, 0.6901], ["As", "4c", 0.4117, 0.25, 0.9715], ["Se", "4c", 0.395, 0.25, 0.2089], ["Se", "8d", 0.209, 0.0017, 0.4175], ["Br", "4c", 0.4479, 0.25, 0.6081]], "relaxed_in": "r²SCAN+rVV10", "starting_structure": "a calculated one from the Open Quantum Materials Database"}, "ground_state": {"method": "r²SCAN+rVV10", "program": "our DFT code", "energy_above_hull_meV_per_atom": 0, "magnetic_order": "none"}, "notes_on_the_results": {"notes": ["VASP then ran HSE06 on four of the defect's structures and on the perfect cell, with the atoms held. Those are the states that were stable in r²SCAN or might become so, and the hybrid hasn't tested any other charge. The valence-band top is the perfect cell's highest level, moved by r²SCAN's step from its k-point to the true top, and the gap of 2.6 eV is HSE06's by our DFT code.", "As the Fermi level rises through the gap, the defect's charge goes from +1 to −1. (+1/−1) lies 0.83 eV above the valence-band top and 1.76 eV below the conduction-band bottom. It takes more than one electron at once, but there the charge 0 lies 0.05 eV higher, so near that a negative U isn't shown.", "Counting from the valence-band top, the study from r²SCAN+rVV10's energies, in the same gap, has (+1/0) unsettled at 0.58 eV; (0/−1) at 0.86 eV. That study's energy at a charge of 0 isn't plain r²SCAN's, whose self-interaction tends to spread a carrier. The trapped hole's energy is taken from its orbital, as calculated in the same structure without that carrier.", "At a charge of −1, it has 3 Se at 2.61 to 2.64 Å, where As had 3 Se at 2.38 Å. At a charge of +1, it has 4 Se at 2.48 to 2.67 Å, where As had 3 Se at 2.38 Å, and lies 0.7 Å off the site, and 2 Se atoms have moved 1.1 Å off their sites.", "With self-interaction taken out, the study in r²SCAN traps a hole 0.86 eV from the valence-band top, at a charge of 0. Methods can differ by half an eV or more on such a carrier, even on one structure.", "HSE06 often makes so wide a gap too narrow, by a few tenths of an eV or, in the widest, by over 2 eV, so levels may lie further from one edge or both than is given, and one just inside the true gap may be missed."]}, "run_times": {"this_property": ["Our DFT code, r²SCAN single point (28 atoms, 12 k-points): 19 s on 4 vCPUs (Intel Xeon).", "Our DFT code, r²SCAN single point (28 atoms, 54 k-points): 11 s on 16 vCPUs (AMD EPYC).", "Our DFT code, r²SCAN single point with band energies, 3 runs (28 atoms): from 14 s (24 k-points, bands at 4 k-points) to 52 s (12 k-points, bands at 49 k-points) on 16 vCPUs (Intel Xeon), summing to 99 s.", "Our DFT code, HSE06 single point with band energies (28 atoms, 12 k-points, bands at 3 k-points): 6.1 min on 32 vCPUs (Intel Xeon).", "Our DFT code, r²SCAN DFPT Γ-point phonons, permittivity and Born charges with their ground state (28 atoms, 24 k-points, 72-point k-mesh for the density and further k-points of its own for the field's response): 9.6 min on 16 vCPUs (Intel Xeon).", "Our DFT code, r²SCAN DFPT Γ-point phonons with their ground state (28 atoms, 72 k-points): 7.7 min on 16 vCPUs (Intel Xeon).", "pydefect, finite-size charge corrections, 20 runs: 2 to 3 s each on 4 vCPUs, summing to 48 s.", "Its runs, timed or not, include those on the perfect crystal, and the semilocal search for the defect's structures."]}}